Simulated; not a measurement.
{"formula": "Na2Nb3Cl9", "space_group": "C2/m", "property": "band gap under pressure", "method": {"name": "r²SCAN, from cells of slightly less and more volume with the shape and atoms relaxed, at 0 K", "program": "dft", "known_error": "In our tests of r²SCAN on nine mostly stiff crystals without moments, the gap's dE/d ln V was on average 1.0 eV from the measured one and its dE/dP 7 meV per GPa, though a soft crystal's error per GPa can be many times that."}, "notes": ["The remaining notes are on the crystal's structure and ground state.", "The gap of a halide in r²SCAN is typically 25 to 35% too narrow, by our tests."], "caution": "Some of these results are doubtful; see the notes after them.", "values": {"gap_slope_with_pressure_meV_per_GPa": -26.7, "gap_slope_with_log_volume_eV": 0.58, "least_direct_gap_slope_with_log_volume_eV": 0.42, "hydrostatic_bulk_modulus_GPa": 21.8}, "structure": {"cell": {"a": 9.523, "b": 16.133, "c": 9.364, "beta": 113.38}, "sites": [["Na", "8j", 0.1158, 0.1608, 0.35], ["Nb", "4i", 0.3639, 0, 0.1266], ["Nb", "8j", 0.1361, 0.4101, 0.1442], ["Cl", "4g", 0, 0.287, 0], ["Cl", "4i", 0.1748, 0, 0.6606], ["Cl", "4i", 0.193, 0, 0.2867], ["Cl", "8j", 0.0032, 0.394, 0.3192], ["Cl", "8j", 0.1793, 0.1074, 0.9779], ["Cl", "8j", 0.1887, 0.2049, 0.6643]], "relaxed_in": "r²SCAN", "starting_structure": "a calculated one from the Materials Cloud three-dimensional crystals database, as copied in the data set Massive Atomic Diversity"}, "ground_state": {"method": "r²SCAN", "program": "dft", "energy_above_hull_meV_per_atom": 4, "band_gap_eV": 1.11, "magnetic_order": "none"}, "notes_on_the_results": {"notes": ["With 2% less and more volume (steps of 0.02 in ln V), and the shape and atoms relaxed, the pressure changes by +0.47 and −0.40 GPa, which is a bulk modulus of 21.8 GPa. Each 1% of volume changes a by 0.23%, b by 0.35% and c by 0.35%, and the angles too.", "The r²SCAN gap changes by −12 meV when squeezed and by +11 meV when stretched, so dE/d ln V is 0.58 eV and dE/dP is −26.7 meV per GPa.", "The least direct gap changes by −9 meV when squeezed and by +8 meV when stretched, so its dE/d ln V is 0.42 eV and its dE/dP is −19.5 meV per GPa.", "Its elastic constants didn't settle whether the structure is mechanically stable, and these results are for it with its symmetry kept.", "A slope of under 1 eV in the volume is within the method's error, so even its sign is unsure."]}, "run_times": {"this_property": ["r²SCAN relaxation in a fixed cell, 9 runs (28 atoms, 4×4×4 k-mesh): from 21 s (4 steps) to 66 s (3 steps) on 16 vCPUs, summing to 5.2 min.", "r²SCAN single point with band energies, 3 runs (28 atoms): from 9 s (16 k-points, bands at 47 k-points) to 12 s (20 k-points, bands at 47 k-points) on 16 vCPUs (AMD EPYC), summing to 33 s.", "Together these used 92 vCPU-minutes."]}}